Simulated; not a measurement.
{"series": "Core levels after a step on bare Ge(100), with buckled dimers (p(2×2)): first MMe₃ dissociates at its bond to Me; and in this step the fragment gives Me to the face", "what_changes": "the central atom M", "about": "These values are gathered from the members' own records, and the series may have further members that aren't given here. A pair of members is compared in the methods that have both. The methods disagree on it if two put it in opposite orders, each by more than any stated margin, and it's otherwise too close to tell if one is within that margin. Signs are counted likewise. A percentage is null where the mean size is within the margin. Agreement between methods doesn't show that they're right.", "quantities": [{"quantity": "C 1s binding energy from the clean face's vacuum level, in eV", "methods_and_checks": ["Plane-wave PAW DFT in VASP 6.6.1, as the difference of total energies with and without a core hole, corrected on a surface for the hole's periodic images. Each functional takes the same structure, which r²SCAN+rVV10 in our DFT code relaxed, mostly from a learned potential's proposal. Each element's binding energies are tied to one measured line, so the functionals' agreement on their size shows little, and it's their changes between members that test them. The runs have a frozen core, and on our test molecules r²SCAN's 2p shifts of Al, Si, P and S were on average 6 to 7% larger than all-electron PySCF's, by up to 0.6 eV, and some metals' were off by as large a share or more. A small shift whose initial- and final-state parts nearly cancel can be off by a larger one. A member with unlike atoms of an element gives the sort that its note names. Unless the quantity names an element, that atom can be of another element from one member to the next, as the one that binds comes first. Outside metals each face has its own zero, its vacuum level, so a change of binding energy between faces includes that of their potentials, and spectra wouldn't show it as it stands. Members can differ in their site and coverage, and their own records have the known errors."], "members": [{"member": "Al", "note": "1s of C in CH3, bonded to 3 H, and to Ge of the surface; its sort is unchecked against measurements", "r²SCAN": 288.6, "HSE06": 288.59, "PBEsol": 288.61}, {"member": "In", "note": "1s of C in CH3, bonded to 3 H, and to Ge of the surface; its sort is unchecked against measurements", "r²SCAN": 288.64, "HSE06": 288.62, "PBEsol": 288.64}], "agreement": {"margin": 0.1, "all methods": {"on_each_member's_sign": {"agree": 2, "disagree": 0}, "on_each_pair's_order": {"agree": 0, "disagree": 0, "too_close_to_tell": 1}}, "HSE06 against r²SCAN": {"on_each_member's_sign": {"agree": 2, "disagree": 0}, "on_each_pair's_order": {"agree": 0, "disagree": 0, "too_close_to_tell": 1}, "mean_difference": -0.015, "mean_absolute_difference_as_percent_of_the_mean_size": 0.0, "mean_absolute_difference_in_changes_between_members_as_percent_of_their_mean_size": null}, "PBEsol against r²SCAN": {"on_each_member's_sign": {"agree": 2, "disagree": 0}, "on_each_pair's_order": {"agree": 0, "disagree": 0, "too_close_to_tell": 1}, "mean_difference": 0.005, "mean_absolute_difference_as_percent_of_the_mean_size": 0.0, "mean_absolute_difference_in_changes_between_members_as_percent_of_their_mean_size": null}}}, {"quantity": "shift from the substrate's own line, of a surface atom that the species has changed, in eV", "methods_and_checks": ["Plane-wave PAW DFT in VASP 6.6.1, as the difference of total energies with and without a core hole, corrected on a surface for the hole's periodic images. Each functional takes the same structure, which r²SCAN+rVV10 in our DFT code relaxed, mostly from a learned potential's proposal. Each element's binding energies are tied to one measured line, so the functionals' agreement on their size shows little, and it's their changes between members that test them. The runs have a frozen core, and on our test molecules r²SCAN's 2p shifts of Al, Si, P and S were on average 6 to 7% larger than all-electron PySCF's, by up to 0.6 eV, and some metals' were off by as large a share or more. A small shift whose initial- and final-state parts nearly cancel can be off by a larger one. A member with unlike atoms of an element gives the sort that its note names. Unless the quantity names an element, that atom can be of another element from one member to the next, as the one that binds comes first. Outside metals each face has its own zero, its vacuum level, so a change of binding energy between faces includes that of their potentials, and spectra wouldn't show it as it stands. Members can differ in their site and coverage, and their own records have the known errors."], "members": [{"member": "Al", "note": "3d5/2 of surface Ge bonded to 3 Ge, and to C of the species; its sort is unchecked against measurements", "r²SCAN": 0.0, "HSE06": 0.02, "PBEsol": 0.0}, {"member": "In", "note": "3d5/2 of surface Ge bonded to 3 Ge, and to C of the species; its sort is unchecked against measurements", "r²SCAN": -0.01, "HSE06": 0.0, "PBEsol": -0.02}], "agreement": {"margin": 0.1, "all methods": {"on_each_member's_sign": {"agree": 0, "disagree": 0, "too_close_to_tell": 2}, "on_each_pair's_order": {"agree": 0, "disagree": 0, "too_close_to_tell": 1}}, "HSE06 against r²SCAN": {"on_each_member's_sign": {"agree": 0, "disagree": 0, "too_close_to_tell": 2}, "on_each_pair's_order": {"agree": 0, "disagree": 0, "too_close_to_tell": 1}, "mean_difference": 0.015, "mean_absolute_difference_as_percent_of_the_mean_size": null, "mean_absolute_difference_in_changes_between_members_as_percent_of_their_mean_size": null}, "PBEsol against r²SCAN": {"on_each_member's_sign": {"agree": 0, "disagree": 0, "too_close_to_tell": 2}, "on_each_pair's_order": {"agree": 0, "disagree": 0, "too_close_to_tell": 1}, "mean_difference": -0.005, "mean_absolute_difference_as_percent_of_the_mean_size": null, "mean_absolute_difference_in_changes_between_members_as_percent_of_their_mean_size": null}}}]}